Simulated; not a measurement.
{"formula": "HgBeTe2", "space_group": "I-42d", "property": "point defect", "of": {"defect": "interstitial H"}, "method": {"name": "HSE06 supercell at one k-point, with the atoms held where r²SCAN+rVV10 left them after a search in PBEsol, and corrected for its size", "program": "VASP 6.6.1, with our DFT code for the band gap and the permittivities, and pydefect 0.10.1 for the correction", "known_error": "Hydrogen's levels were 0.09 eV from measured ones on average in eight semiconductors."}, "notes": ["Charges from +1 to −1 were calculated, in a supercell of 48 atoms whose images lie 11.3 Å apart. There, at one mean-value k-point, away from Γ, VASP relaxed ten defect structures with PBEsol, and then, with r²SCAN+rVV10, the best at each charge that the defect held. A relaxation stops, often at its first step in the second functional, once it is predicted to gain under 4 meV more in the first or 8 meV in the second, and that gain is counted. One that runs out of steps may have up to 50 meV left. The size correction (after Kumagai and Oba) uses a static permittivity of 14.5 to 15.0 by axis.", "Only its likeliest places were calculated, so a lower one may have been missed. Only the nearest neighbours are listed, so longer bonds may be left out.", "The remaining notes are on the crystal's structure and ground state.", "The gap in r²SCAN+rVV10 is typically 20 to 30% too narrow, by our tests.", "With spin–orbit coupling a gap in r²SCAN+rVV10 is usually too narrow, so it needn't be nearer the real one than the gap without."], "structure": {"cell": {"a": 6.127, "c": 11.804}, "sites": [["Hg", "4a", 0, 0, 0], ["Be", "4b", 0, 0, 0.5], ["Te", "8d", 0.3021, 0.25, 0.125]], "relaxed_in": "r²SCAN+rVV10", "starting_structure": "a calculated one from the Alexandria database"}, "values": {"host_band_gap_eV": 1.91, "stable_charges": [1, -1], "transition_levels": [{"charges": "+1/-1", "above_valence_band_eV": 1.01, "below_conduction_band_eV": 0.9}]}, "ground_state": {"method": "r²SCAN+rVV10", "program": "our DFT code", "energy_above_hull_meV_per_atom": 13, "magnetic_order": "none"}, "notes_on_the_results": {"notes": ["VASP then ran HSE06 on three of the defect's structures and on the perfect cell, with the atoms held. Those are the states that were stable in r²SCAN or might become so, and the hybrid hasn't tested any other charge. The valence-band top is the perfect cell's highest level, moved by r²SCAN's step from its k-point to the true top, and the gap of 1.9 eV is HSE06's by our DFT code. These values leave out spin–orbit coupling, which narrows the ground state's gap by 0.27 eV.", "As the Fermi level rises through the gap, the defect's charge goes from +1 to −1. (+1/−1) lies 1.01 eV above the valence-band top and 0.90 eV below the conduction-band bottom. It takes more than one electron at once (negative U), and there the charge 0 lies 0.49 eV higher.", "Counting from the valence-band top, the study from r²SCAN+rVV10's energies, in the same gap, has (+1/−1) at 0.91 eV.", "At a charge of +1, it has 1 Te at 1.70 Å, and one Hg atom has moved 0.7 Å away from it. At a charge of −1, it has 1 Be at 1.36 Å, and one Be atom has moved 1.2 Å towards it."]}, "run_times": {"this_property": ["Our DFT code, r²SCAN single point, 2 runs (8 atoms): 9 s (75 k-points) and 15 s (200 k-points) on 4 vCPUs (AMD EPYC).", "Our DFT code, r²SCAN single point with band energies, 3 runs (8 atoms): from 8 s (5×5×5 k-mesh, bands at 4 k-points) to 14 s (75 k-points, bands at 19 k-points) on 4 vCPUs (AMD EPYC), summing to 36 s.", "Our DFT code, HSE06 single point with band energies (8 atoms, 75 k-points, bands at 3 k-points): 49 s on 16 vCPUs (AMD EPYC).", "Our DFT code, r²SCAN DFPT Γ-point phonons, permittivity and Born charges with their ground state (8 atoms, 5×5×5 k-mesh, 7×7×7 k-mesh for the density and further k-points of its own for the field's response): 84 s on 16 vCPUs (AMD EPYC).", "pydefect, finite-size charge corrections, 12 runs: 2 to 3 s each on 4 vCPUs, summing to 26 s.", "Its runs, timed or not, include those on the perfect crystal, and the semilocal search for the defect's structures."]}}